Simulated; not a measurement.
{"formula": "La3Mn2Ga9", "space_group": "Immm", "property": "relaxed structure and formation energy", "method": {"name": "r²SCAN", "program": "dft", "known_error": "On magnetic metals in our tests, it missed measured formation enthalpies by 0.08 eV per atom and volumes by 2% on average. Its competing phases and elements may have used any of our builds. Put on one zero, their energies agreed within 0.13 meV per atom in nine of ten, but about one magnetic run in fifty ended in another state."}, "notes": ["The hull is built from a list of measured and predicted phases of these elements, in the same method. Most of those were relaxed by a learned potential and then loosely by DFT, which in a few left the potential's cell as it was.", "In our tests the cohesive energies of 22 transition metals missed by 0.4 eV per atom on average, and a compound carries its elements' errors in proportion.", "The states at the Fermi level are averaged over about 0.1 eV.", "A label such as La1 counts that element's sites, in the structure's order.", "Our list of phases has no other structure of this formula, so none was compared.", "r²SCAN can give a metal moments that are too large, or that the real one lacks, and can choose the wrong order."], "structure": {"cell": {"a": 4.342, "b": 9.705, "c": 13.231}, "sites": [["La", "2a", 0, 0, 0], ["La", "4i", 0, 0, 0.3033], ["Mn", "4h", 0, 0.1935, 0.5], ["Ga", "2d", 0.5, 0, 0.5], ["Ga", "8l", 0, 0.2785, 0.1351], ["Ga", "8l", 0, 0.3624, 0.3409]], "relaxed_in": "r²SCAN", "before_relaxation": {"source": "a guess, made by putting other elements into a known structure and scaling its cell", "space_group": "Immm", "cell": {"a": 4.319, "b": 10.192, "c": 12.573}, "sites": [["La", "2a", 0, 0, 0], ["La", "4i", 0, 0, 0.3192], ["Mn", "4h", 0, 0.2197, 0.5], ["Ga", "2d", 0.5, 0, 0.5], ["Ga", "8l", 0, 0.2797, 0.1248], ["Ga", "8l", 0, 0.3696, 0.3384]]}}, "values": {"formation_energy_eV_per_atom": -0.564, "energy_above_hull_meV_per_atom": 52, "cohesive_energy_eV_per_atom": 3.69, "band_gap_eV": 0.0, "states_at_fermi_level_per_eV_per_atom": 0.28, "unenhanced_sommerfeld_coefficient_mJ_per_K2_per_mol_of_atoms": 0.67, "density_g_per_cm3": 6.87, "volume_Å3_per_atom": 19.91, "magnetic_order": "antiferromagnetic", "kind_of_order_is_decided_in_this_method": true, "net_moment_μB_per_formula_unit": 0.0, "dimensions_of_bonding": 3, "is_polar": false, "nearest_neighbours_Å": {"Ga–Ga": 2.59, "Mn–Ga": 2.67, "La–Ga": 3.16}, "neighbours": {"La1": "12 Ga (4 at 3.24 and 8 at 3.31 Å), 4 Mn at 3.68 Å and 2 La at 4.01 Å", "La2": "14 Ga at 3.16 to 3.55 Å, 2 Mn at 3.21 Å and 1 La at 4.01 Å", "Mn": "8 Ga (2 at 2.67, 4 at 2.83 and 2 at 2.87 Å) and 4 La (2 at 3.21 and 2 at 3.68 Å)", "Ga1": "4 Ga at 2.80 Å, 4 Mn at 2.87 Å and 4 La at 3.39 Å [cuboctahedron]", "Ga2": "4 Ga (2 at 2.59, 1 at 2.80 and 1 at 2.84 Å), 2 Mn at 2.83 Å and 4 La (2 at 3.16, 1 at 3.24 and 1 at 3.50 Å)", "Ga3": "4 Ga (2 at 2.59, 1 at 2.67 and 1 at 2.84 Å), 1 Mn at 2.67 Å and 5 La (2 at 3.18, 2 at 3.31 and 1 at 3.55 Å)"}, "shortest_distances_of_other_pairs_Å": {"Mn–Mn": 3.76}, "lowest_mixture_of_other_formulas": [{"formula": "La3Ga8", "space_group": "Immm", "share_of_atoms": 0.393, "formation_energy_eV_per_atom": -0.727, "structure_is_from": "Alexandria"}, {"formula": "LaGa2", "space_group": "P6/mmm", "share_of_atoms": 0.321, "formation_energy_eV_per_atom": -0.819, "structure_is_from": "the Materials Project"}, {"formula": "MnGa", "space_group": "P4/mmm", "share_of_atoms": 0.286, "formation_energy_eV_per_atom": -0.236, "structure_is_from": "the Materials Project"}], "energy_above_that_mixture_meV_per_atom": 52}, "notes_on_the_results": {"notes": ["DFT reaches this structure both by itself and after a learned potential has taken the relaxation's first steps. No distortion of lower symmetry was looked for, except any that an order of spins or orbitals brings, so the crystal may be unstable against one.", "The formation energy is relative to double hcp La, antiferromagnetic δ-Mn (lower in r²SCAN than its usual form) and α-Ga.", "It has no gap, as the valence and conduction bands overlap, by at least 0.46 eV."]}, "run_times": {"relaxation_and_ground_state": ["The learned potential PET-OMat, first guess at the structure, which DFT may not use (14 atoms): 10 s on 4 vCPUs (AMD EPYC).", "r²SCAN single point, 2 runs (14 atoms, 40 k-points, spin-polarised): 26 s each on 4 vCPUs (Intel Xeon).", "r²SCAN single point, 15 runs (spin-polarised): from 8 s (14 atoms, 135 k-points, light settings) to 60 s (28 atoms, 162 k-points) on 16 vCPUs, summing to 6.0 min.", "r²SCAN relaxation, 3 runs (spin-polarised): from 30 s (14 atoms, 135 k-points, 7 steps) to 66 s (28 atoms, 72 k-points, 5 steps) on 16 vCPUs (Intel Xeon), summing to 2.2 min.", "r²SCAN single point with band energies, 3 runs (28 atoms, 162 k-points, spin-polarised): from 31 s (bands at 17 k-points) to 82 s (bands at 102 k-points) on 16 vCPUs, summing to 2.7 min.", "Together these used 3.0 vCPU-hours."]}}